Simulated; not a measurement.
{"formula": "NH4V(HPO3)2", "space_group": "Cmc2_1", "property": "a calculation that gave no result", "of": {"calculation": "the phonons' Boltzmann equation", "settings": {"functional": "r2SCAN+U", "temperature": 300, "grain": 100}}, "method": {"name": "the phonons' Boltzmann equation, for the crystal as relaxed in r²SCAN+U+rVV10 (U = 1 eV on V)", "program": "dft"}, "notes": ["The remaining notes are on the crystal's structure and ground state.", "In our tests on oxides, the gap in r²SCAN with a U missed measured ones by 0.5 eV on average, and was about as often too wide as too narrow.", "r²SCAN+U+rVV10 can choose the wrong magnetic order, or give one to a crystal that really has none.", "With a U, an order of the d orbitals can distort a crystal far more than it really does."], "structure": {"cell": {"a": 5.306, "b": 9.335, "c": 12.364}, "sites": [["N", "4a", 0, 0.1719, 0], ["H", "4a", 0, 0.0973, 0.0619], ["H", "4a", 0, 0.1712, 0.5501], ["H", "4a", 0, 0.2706, 0.0347], ["H", "4a", 0, 0.5, 0.2339], ["H", "8b", 0.1602, 0.1617, 0.9538], ["V", "4a", 0, 0.1702, 0.2916], ["P", "4a", 0, 0.1625, 0.663], ["P", "4a", 0, 0.4963, 0.8465], ["O", "4a", 0, 0.0024, 0.6875], ["O", "4a", 0, 0.3495, 0.3904], ["O", "8b", 0.2373, 0.4173, 0.8846], ["O", "8b", 0.2381, 0.2387, 0.7002]], "relaxed_in": "r²SCAN+U+rVV10 (U = 1 eV on V)", "starting_structure": "a calculated one from the Materials Cloud three-dimensional crystals database, as copied in the data set Massive Atomic Diversity"}, "ground_state": {"method": "r²SCAN+U+rVV10", "program": "dft", "energy_above_hull_meV_per_atom": 0, "magnetic_order": "antiferromagnetic"}, "notes_on_the_results": {"notes": ["The script that sets up and analyses its runs stopped with an error, which tells nothing about the crystal or the program.", "The remaining notes are on the crystal's structure and ground state.", "The crystal's relaxation began in space group P6_3mc with 32 atoms in the primitive cell, and didn't keep that symmetry."]}, "run_times": {"this_calculation": ["PBEsol+U single point, 2 runs (64 atoms, 16 k-points, spin-polarised): 19 to 20 s each on 16 vCPUs (AMD EPYC).", "Drawing of randomly displaced supercells: 9 s on 4 vCPUs (AMD EPYC).", "r²SCAN+U+rVV10 single point, 39 runs (spin-polarised): from 1.9 min (256 atoms, 3 k-points) to 23 min (320 atoms, 6 k-points) on 16 vCPUs, summing to 3.2 h.", "PBEsol+U search for the lowest filling of the orbitals (64 atoms, 4 k-points, spin-polarised, light settings): 83 s on 4 vCPUs (AMD EPYC).", "PBEsol+U relaxation, 2 runs (64 atoms, spin-polarised): 54 s (60 k-points, 2 steps) and 2.5 min (16 k-points, 19 steps) on 16 vCPUs (AMD EPYC).", "PBEsol+U single point with band energies, 2 runs (64 atoms, 60 k-points, spin-polarised): 59 s (bands at 16 k-points) and 99 s (bands at 57 k-points) on 16 vCPUs (AMD EPYC).", "PBEsol+U DFPT permittivity and Born charges with their ground state (64 atoms, 36 k-points, 96-point k-mesh for the field's response in a reduced basis, spin-polarised): 12 min on 32 vCPUs (AMD EPYC).", "Together these used 59 vCPU-hours."]}}